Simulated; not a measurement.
{"formula": "Na2MnGe2S6", "space_group": "Cc", "property": "band gap", "method": {"name": "HSE06, without phonons or spin–orbit coupling", "program": "dft", "known_error": "In our tests on eight chalcogenides of divalent manganese, HSE06 missed the measured gap by 0.3 eV on average, and was about 1 eV too narrow in the one oxide."}, "notes": ["Whether the gap is direct is judged in the zone of the magnetic cell, which is twice as large as the crystal's primitive cell and folds its bands.", "Excitations within a partly filled d shell can absorb light far below this gap.", "The remaining notes are on the crystal's structure and ground state.", "r²SCAN can choose the wrong magnetic order, or give one to a crystal that really has none."], "values": {"band_gap_eV": 3.2, "gap_type": "direct", "least_direct_gap_eV": 3.2}, "structure": {"cell": {"a": 7.301, "b": 12.51, "c": 11.58, "beta": 99.36}, "sites": [["Na", "4a", 0, 0.0064, 0], ["Na", "4a", 0.1147, 0.3005, 0.6343], ["Mn", "4a", 0.1729, 0.2476, 0.2906], ["Ge", "4a", 0.0462, 0.3594, 0.0129], ["Ge", "4a", 0.3691, 0.0229, 0.764], ["S", "4a", 0.1089, 0.059, 0.2761], ["S", "4a", 0.1269, 0.4319, 0.8497], ["S", "4a", 0.3033, 0.3364, 0.1356], ["S", "4a", 0.3675, 0.2813, 0.4766], ["S", "4a", 0.3684, 0.1898, 0.8134], ["S", "4a", 0.3942, 0.0022, 0.0733]], "relaxed_in": "r²SCAN", "starting_structure": "a guess, made by putting other elements into another crystal's structure, and relaxing or resizing it with learned potentials"}, "ground_state": {"method": "r²SCAN", "program": "dft", "energy_above_hull_meV_per_atom": 1, "band_gap_eV": 2.21, "magnetic_order": "antiferromagnetic"}, "run_times": {"this_property": ["HSE06 single point with band energies (44 atoms, 6 k-points, bands at 8 k-points, spin-polarised): 2.5 min on 32 vCPUs (Intel Xeon)."]}}